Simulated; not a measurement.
{"formula": "CoP4O11", "space_group": "P2_1/c", "property": "band gap", "method": {"name": "HSE06, without phonons or spin–orbit coupling", "program": "dft", "known_error": "In our tests on 44 magnetic insulators of 3d metals, HSE06 missed the measured gap, mostly an edge of absorption, by 0.7 eV on average, and was usually too wide."}, "notes": ["The least direct gap is taken within one spin.", "Excitations within a partly filled d shell can absorb light far below this gap.", "Coordinates of k are in the reciprocal axes of the conventional cell.", "The remaining notes are on the crystal's structure and ground state.", "r²SCAN+U can choose the wrong magnetic order, or give one to a crystal that really has none."], "caution": "The crystal's structure or ground state is in some doubt; see the notes after the results.", "values": {"band_gap_eV": 4.94, "gap_type": "indirect", "valence_top_at": "zone-boundary point k = (0.5, 0, 0)", "conduction_bottom_at": "Γ", "least_direct_gap_eV": 5.01, "least_direct_gap_at": "Γ", "sizes_of_the_largest_moments_within_atomic_spheres_μB": {"Co": 2.66}}, "structure": {"cell": {"a": 5.374, "b": 22.308, "c": 7.461, "beta": 110.2}, "sites": [["Co", "4e", 0.0044, 0.1141, 0.3707], ["P", "4e", 0.3077, 0.072, 0.8118], ["P", "4e", 0.3219, 0.6783, 0.5522], ["P", "4e", 0.3957, 0.6955, 0.9654], ["P", "4e", 0.4019, 0.0355, 0.2061], ["O", "4e", 0.0733, 0.076, 0.6396], ["O", "4e", 0.0862, 0.655, 0.4031], ["O", "4e", 0.1914, 0.6825, 0.0499], ["O", "4e", 0.2192, 0.0454, 0.3108], ["O", "4e", 0.2324, 0.0451, 0.9793], ["O", "4e", 0.2538, 0.6943, 0.7337], ["O", "4e", 0.3409, 0.5658, 0.2524], ["O", "4e", 0.3519, 0.1632, 0.4856], ["O", "4e", 0.4289, 0.1357, 0.8837], ["O", "4e", 0.4473, 0.5369, 0.7036], ["O", "4e", 0.462, 0.7334, 0.4974]], "relaxed_in": "r²SCAN+U (U = 2.3 eV on Co)", "starting_structure": "a measured one from the Crystallography Open Database"}, "ground_state": {"method": "r²SCAN+U", "program": "dft", "energy_above_hull_meV_per_atom": 0, "band_gap_eV": 3.82, "magnetic_order": "ferromagnetic", "kind_of_order_is_decided_in_this_method": false}, "notes_on_the_results": {"notes": ["Both edges belong to the minority spin.", "The remaining notes are on the crystal's structure and ground state.", "The magnetic order is undecided, since the lowest states are too close to rank with confidence.", "The gap depends on the order: in r²SCAN+U and on the same k-points, another state, with opposed spins and no net moment, has a gap that is 0.14 eV wider."]}, "run_times": {"this_property": ["HSE06 single point with band energies (64 atoms, 10 k-points, bands at 6 k-points, spin-polarised): 2.8 min on 32 vCPUs (AMD EPYC)."]}}